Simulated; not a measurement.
{"material": "amorphous SiO₂/largely crystalline HfO₂ with an oxide layer of 50% La and 50% Pr", "family": "dipole layers between amorphous silica and largely crystalline hafnia", "design": {"dopant": "Pr", "codopant": "La", "share": 50}, "added_cations_1e14_per_cm2": {"La": 3.63, "Pr": 3.63}, "method": "Learned potentials made this structure. NEP89 quenched the two films, and PET-MAD relaxed them, and then, with every mass set to 25 u, melted the middle of the stack at 5000 K, held it at 3200 K for 4.5 ps, cooled it to 1400 K in 9 ps and then to 100 K, and relaxed it. r²SCAN in our DFT code at 500 eV (PAW, Γ point, dipole correction) then relaxed it for up to 12 steps, towards 0.12 eV/Å. Atoms tagged 0 stayed where the potentials put them, and those tagged 2 moved as one body. The undoped stacks' and crystalline oxides' values were calculated beforehand in our DFT code, with the same PAW files. A threshold shift is the vacuum step of a blank, which is the same stack with a layer of HfO₂, less this stack's. The learned potential is poor for open 4f shells, so it melted La in place of Pr, and only the DFT relaxation tells the two apart. There Pr is trivalent, with its 4f electrons held in the core, so their levels are left out of the gap.", "check_against_measurements": "This method missed its check: for six elements, differences between mean shifts were 0.32 V off, where 0.25 was allowed and predicting no change gives 0.44. That supports a large change's direction, and not its size. The other quantities are unchecked. No measured shift was compared for Pr.", "limits": "There is no silicon channel, gate metal or fixed charge, and the layer was put at the interface by hand. The potentials have no explicit long-range electrostatics. PET-MAD's energies favour large dipoles more than r²SCAN's do, so it probably exaggerates differences between layers. The slab's free faces can set its gap. The melt's height is fixed by an assumed volume for each oxide, which the added thickness mostly repeats.", "note": "This is one small glass. Its step scatters from glass to glass by 0.6 to 1.2 V, depending on the layer, so only the mean of many is a prediction. A state's shares are as our DFT code divides it among the atoms, and another division would give other shares.", "caution": "Some of these results are doubtful; see the notes after them.", "zero_of_the_shifts": "The blank only adds HfO₂ to HfO₂, which should shift nothing, yet its vacuum step lies 0.26 ± 0.05 V from that of the stack with no layer, for an unknown cause. So the zero of these shifts is unsure by about that much, and those from the blank were mostly more negative than the measured ones.", "threshold_shift_of_all_cells_V": {"mean": -0.665, "standard_error": 0.074, "cells": 126, "mean_from_the_stack_with_no_layer": -0.4}, "r2SCAN": {"vacuum_step_hafnia_less_silica_eV": -2.099, "slab_gap_eV": 3.597, "highest_filled_state_shares": {"O": 0.95, "Si": 0.04, "Hf": 0.0, "La": 0.0, "Pr": 0.02}, "lowest_empty_state_shares": {"O": 0.4, "Si": 0.0, "Hf": 0.6, "La": 0.0, "Pr": 0.0}, "threshold_shift_V": 0.423, "largest_force_left_eV_per_angstrom": 0.157, "dopants": {"La": {"effective_coordination_number": 4.95, "oxygen_bond_angstrom": 2.4, "share_of_its_oxygens_on_Si": 0.62, "share_of_its_oxygens_on_Hf": 0.43}, "Pr": {"effective_coordination_number": 5.37, "oxygen_bond_angstrom": 2.41, "share_of_its_oxygens_on_Si": 0.64, "share_of_its_oxygens_on_Hf": 0.45}}, "Si_O_Si_bridges": 40, "oxygens_on_one_Si": 16, "O_O_bonds": 0}, "structure_from_the_learned_potentials": {"cell_angstrom": [10.5, 10.5, 30.0], "elements": "O O O O Si O O Si Si Si O O Si O O O O Si Si O O O O O Si Si O Si O O O O O Si Si Si O Si Si Si Si O O O O O O Si O O O O O O O O O O Si Si Si O O Si O O Si O O O Si O O O Hf O O Hf O O O Hf O O Hf O Hf Hf O O O O Hf Hf Hf O O O Hf Hf O O O O O O O Hf Hf Hf Hf O O Hf Hf O O O O Hf O O Hf Hf O Hf O Hf O O O Hf O O O O O O Hf O O O O O O O O La O O O La O Pr O O O Pr O Pr La La O Pr", "tags": "01001011111001110110111010011010100000000111001001101010000100000110111021211212122221222112111221122222221111111222111112112112121212122222121111111111111111111111", "positions_angstrom": [[6.782, 2.084, 7.681], [8.227, 5.12, 9.942], [2.41, 1.189, 8.478], [6.141, 0.869, 5.441], [2.232, 6.348, 13.158], [6.708, 7.78, 6.709], [3.598, 6.341, 12.276], [10.47, 1.394, 11.566], [8.898, 5.686, 14.462], [6.108, 6.484, 14.03], [6.584, 1.431, 14.966], [4.824, 8.987, 5.562], [7.979, 6.825, 7.128], [6.499, 2.618, 12.623], [4.825, 6.242, 9.978], [7.658, 6.779, 14.608], [10.348, 5.186, 8.363], [2.455, 0.488, 9.953], [9.265, 6.158, 9.31], [9.706, 1.882, 8.083], [1.377, 1.416, 10.792], [0.24, 0.409, 12.856], [6.121, 6.613, 12.366], [5.014, 4.557, 7.878], [4.271, 9.935, 12.16], [10.426, 5.354, 6.747], [1.465, 5.712, 6.296], [9.955, 9.66, 13.646], [2.063, 9.442, 9.568], [2.702, 5.34, 8.573], [8.213, 4.284, 14.76], [10.083, 3.88, 6.191], [9.706, 2.689, 12.116], [9.359, 0.531, 8.918], [7.016, 2.098, 6.068], [4.957, 0.007, 6.169], [5.346, 5.989, 5.619], [6.513, 0.741, 8.538], [1.21, 9.049, 8.201], [5.143, 7.518, 6.229], [9.977, 2.309, 6.537], [4.659, 8.574, 11.34], [2.371, 6.664, 14.728], [10.166, 5.961, 15.453], [9.336, 6.486, 6.252], [7.905, 10.429, 8.556], [3.721, 0.444, 10.96], [2.366, 6.455, 7.446], [0.948, 1.643, 6.202], [3.222, 9.807, 13.356], [6.292, 1.328, 9.999], [7.331, 5.355, 7.317], [1.178, 7.254, 12.401], [8.602, 1.874, 5.728], [4.135, 3.777, 10.323], [1.222, 7.476, 7.992], [6.362, 3.542, 5.668], [3.753, 7.246, 7.092], [2.174, 0.802, 6.882], [4.845, 6.995, 11.408], [5.979, 4.816, 6.598], [10.334, 9.829, 8.477], [5.356, 10.391, 7.767], [4.13, 4.898, 9.194], [1.809, 9.721, 6.854], [8.894, 9.882, 17.097], [5.838, 1.428, 13.513], [3.577, 0.885, 6.062], [9.348, 0.861, 10.492], [5.725, 10.46, 12.806], [10.103, 7.102, 12.086], [8.545, 7.534, 8.447], [7.605, 5.513, 22.732], [0.519, 1.002, 18.854], [2.353, 6.632, 23.029], [0.53, 2.849, 15.229], [2.9, 0.902, 16.914], [9.355, 1.38, 23.03], [3.161, 3.508, 15.311], [7.603, 8.039, 22.54], [6.818, 4.389, 19.647], [4.103, 4.048, 24.129], [4.095, 2.791, 22.546], [5.853, 8.004, 24.492], [2.353, 1.383, 23.03], [5.8, 7.238, 20.782], [5.855, 6.63, 23.024], [4.102, 9.297, 24.127], [2.356, 5.198, 24.559], [2.463, 1.58, 20.868], [3.918, 7.144, 18.809], [0.6, 8.038, 22.543], [9.059, 0.234, 18.877], [4.021, 2.866, 20.338], [5.79, 5.9, 18.995], [5.856, 5.196, 24.553], [0.601, 2.789, 22.548], [1.928, 8.905, 17.425], [3.828, 8.28, 20.465], [5.854, 1.381, 23.029], [9.354, 2.753, 24.501], [2.351, 8.005, 24.498], [5.853, 10.445, 24.556], [2.354, 10.447, 24.557], [4.103, 0.266, 22.737], [7.603, 2.788, 22.545], [9.667, 8.916, 19.522], [7.75, 8.02, 20.304], [7.829, 2.932, 20.382], [0.562, 2.472, 20.378], [5.839, 0.611, 18.875], [1.991, 9.19, 20.242], [7.285, 9.905, 19.78], [0.603, 9.294, 24.128], [7.604, 9.293, 24.126], [9.354, 10.443, 24.557], [0.705, 6.627, 18.852], [4.299, 1.864, 13.794], [5.814, 1.792, 20.847], [0.54, 7.774, 20.446], [5.262, 5.5, 17.136], [7.604, 0.264, 22.739], [2.326, 10.495, 18.526], [1.527, 4.583, 15.345], [9.353, 8.002, 24.495], [2.407, 5.536, 19.043], [9.285, 6.85, 20.983], [7.605, 4.047, 24.125], [4.202, 4.805, 19.925], [9.352, 5.196, 24.555], [2.301, 5.463, 17.059], [0.604, 4.045, 24.132], [2.374, 6.732, 20.91], [5.852, 2.756, 24.497], [7.657, 1.748, 18.679], [0.604, 0.262, 22.738], [0.606, 5.511, 22.739], [2.352, 2.755, 24.502], [9.356, 6.63, 23.026], [4.095, 8.041, 22.543], [9.316, 1.317, 20.873], [4.103, 5.515, 22.738], [8.598, 10.377, 14.124], [9.603, 3.764, 20.115], [5.726, 10.166, 17.182], [4.213, 10.015, 19.486], [9.49, 8.507, 12.605], [10.397, 7.98, 16.891], [1.854, 4.757, 13.249], [10.038, 6.934, 10.5], [5.378, 7.744, 14.754], [6.984, 9.498, 15.531], [5.404, 5.056, 14.315], [2.258, 0.91, 14.82], [9.424, 5.876, 12.909], [7.343, 7.146, 18.613], [0.397, 9.278, 14.882], [3.756, 7.413, 16.4], [4.671, 2.276, 18.534], [7.611, 3.065, 10.608], [5.152, 3.393, 16.228], [8.974, 2.252, 14.362], [1.968, 3.668, 19.532], [4.098, 3.831, 12.603]]}, "structure_after_r2SCAN": {"cell_angstrom": [10.5, 10.5, 30.0], "elements": "O O O O Si O O Si Si Si O O Si O O O O Si Si O O O O O Si Si O Si O O O O O Si Si Si O Si Si Si Si O O O O O O Si O O O O O O O O O O Si Si Si O O Si O O Si O O O Si O O O Hf O O Hf O O O Hf O O Hf O Hf Hf O O O O Hf Hf Hf O O O Hf Hf O O O O O O O Hf Hf Hf Hf O O Hf Hf O O O O Hf O O Hf Hf O Hf O Hf O O O Hf O O O O O O Hf O O O O O O O O La O O O La O Pr O O O Pr O Pr La La O Pr", "tags": "01001011111001110110111010011010100000000111001001101010000100000110111021211212122221222112111221122222221111111222111112112112121212122222121111111111111111111111", "positions_angstrom": [[6.782, 2.084, 7.681], [8.249, 5.202, 9.992], [2.41, 1.189, 8.478], [6.141, 0.869, 5.441], [2.134, 6.387, 13.095], [6.708, 7.78, 6.709], [3.541, 6.276, 12.273], [10.434, 1.521, 11.509], [8.772, 5.732, 14.072], [5.963, 6.298, 13.954], [6.377, 1.343, 14.989], [4.824, 8.987, 5.562], [7.979, 6.825, 7.128], [6.431, 2.481, 12.616], [4.78, 6.263, 9.928], [7.506, 6.716, 14.523], [10.348, 5.186, 8.363], [2.438, 0.491, 9.949], [9.293, 6.173, 9.288], [9.706, 1.882, 8.083], [1.384, 1.45, 10.814], [0.113, 0.642, 12.908], [6.044, 6.483, 12.309], [5.014, 4.557, 7.878], [4.16, 9.866, 12.142], [10.426, 5.354, 6.747], [1.465, 5.712, 6.296], [9.81, 9.767, 13.454], [2.045, 9.448, 9.579], [2.702, 5.34, 8.573], [8.086, 4.323, 13.91], [10.083, 3.88, 6.191], [9.646, 2.826, 11.975], [9.359, 0.531, 8.918], [7.016, 2.098, 6.068], [4.957, 0.007, 6.169], [5.346, 5.989, 5.619], [6.513, 0.741, 8.538], [1.21, 9.049, 8.201], [5.143, 7.518, 6.229], [9.977, 2.309, 6.537], [4.579, 8.515, 11.342], [2.189, 6.635, 14.687], [9.948, 5.781, 15.205], [9.336, 6.486, 6.252], [7.905, 10.429, 8.556], [3.707, 0.428, 10.954], [2.366, 6.455, 7.446], [0.948, 1.643, 6.202], [3.065, 9.75, 13.29], [6.291, 1.336, 9.991], [7.331, 5.355, 7.317], [1.234, 7.442, 12.329], [8.602, 1.874, 5.728], [4.167, 3.785, 10.331], [1.222, 7.476, 7.992], [6.362, 3.542, 5.668], [3.753, 7.246, 7.092], [2.174, 0.802, 6.882], [4.774, 6.939, 11.383], [5.979, 4.816, 6.598], [10.334, 9.829, 8.477], [5.356, 10.391, 7.767], [4.13, 4.898, 9.194], [1.809, 9.721, 6.854], [8.516, 9.473, 16.894], [5.7, 1.35, 13.488], [3.577, 0.885, 6.062], [9.35, 0.864, 10.488], [5.608, 10.342, 12.858], [10.2, 7.37, 11.846], [8.545, 7.534, 8.447], [7.128, 5.075, 22.517], [0.031, 0.64, 18.652], [1.876, 6.194, 22.814], [0.227, 2.774, 15.136], [2.425, 0.679, 16.802], [8.878, 0.943, 22.815], [2.829, 3.312, 14.972], [7.126, 7.602, 22.325], [6.277, 3.891, 19.415], [3.626, 3.611, 23.914], [3.618, 2.354, 22.331], [5.376, 7.567, 24.277], [1.876, 0.946, 22.815], [5.344, 6.807, 20.634], [5.378, 6.193, 22.809], [3.625, 8.86, 23.912], [1.879, 4.76, 24.344], [2.002, 1.158, 20.594], [3.506, 6.766, 18.679], [0.123, 7.601, 22.328], [8.606, -0.17, 18.677], [3.59, 2.446, 20.125], [5.348, 5.516, 18.883], [5.379, 4.759, 24.338], [0.124, 2.352, 22.333], [1.677, 8.629, 17.308], [3.333, 7.912, 20.289], [5.377, 0.944, 22.814], [8.877, 2.316, 24.286], [1.874, 7.568, 24.283], [5.376, 10.008, 24.34], [1.877, 10.01, 24.342], [3.626, -0.171, 22.522], [7.126, 2.351, 22.33], [9.181, 8.57, 19.426], [7.305, 7.632, 20.132], [7.316, 2.464, 20.163], [0.068, 2.112, 20.151], [5.376, 0.133, 18.576], [1.522, 8.811, 20.069], [6.793, 9.489, 19.53], [0.126, 8.856, 23.912], [7.127, 8.856, 23.911], [8.877, 10.006, 24.342], [0.302, 6.333, 18.567], [4.166, 1.776, 13.736], [5.348, 1.348, 20.644], [0.068, 7.377, 20.217], [4.894, 5.254, 16.983], [7.127, -0.174, 22.524], [1.918, 10.254, 18.416], [1.238, 4.473, 15.136], [8.876, 7.565, 24.28], [1.962, 5.174, 18.835], [8.84, 6.423, 20.774], [7.128, 3.61, 23.91], [3.722, 4.378, 19.706], [8.875, 4.759, 24.34], [2.019, 5.128, 16.875], [0.127, 3.608, 23.917], [1.892, 6.324, 20.707], [5.375, 2.319, 24.282], [7.174, 1.309, 18.434], [0.127, -0.175, 22.522], [0.128, 5.074, 22.524], [1.875, 2.318, 24.287], [8.878, 6.192, 22.81], [3.618, 7.604, 22.328], [8.829, 0.897, 20.666], [3.625, 5.077, 22.523], [8.386, 10.343, 13.908], [9.072, 3.343, 19.906], [5.204, 9.554, 16.94], [3.782, 9.645, 19.342], [9.587, 8.832, 12.154], [10.216, 7.779, 16.564], [1.654, 4.816, 13.083], [10.232, 7.005, 10.308], [5.176, 7.538, 14.648], [6.722, 9.323, 15.234], [5.273, 4.862, 14.227], [2.026, 0.883, 14.631], [9.384, 6.276, 12.69], [6.918, 6.7, 18.501], [0.186, 9.258, 14.692], [3.607, 7.335, 16.363], [4.232, 1.838, 18.335], [7.549, 3.13, 10.655], [4.706, 3.165, 16.141], [8.706, 2.247, 14.237], [1.451, 3.324, 19.341], [3.876, 3.787, 12.588]]}, "notes_on_the_results": {"known_limit": "Where our DFT code holds a lanthanide's 4f shell in the core, it uses pslibrary's PAW files with an added f projector. That projector was set by agreement with VASP, so a repeat in VASP isn't wholly independent. "}, "run_times": ["melt and quench of 2 cells with the learned potential PET-MAD, 64 runs (164 atoms): 2,612 to 6,873 s each on 4 vCPUs (AMD EPYC, Intel Xeon).", "r²SCAN relaxation in our DFT code, 126 runs (164 atoms): 172 to 1,145 s each on 16 vCPUs (AMD EPYC, Intel Xeon).", "HSE06 single point in our DFT code, 4 runs (164 atoms): 485 to 807 s each on 16 vCPUs (AMD EPYC, Intel Xeon)."]}